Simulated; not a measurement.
{"formula": "Nb2Mn3Co", "space_group": "P6_3/mmc", "property": "magnetic ground state among collinear orders", "method": {"name": "r²SCAN", "program": "dft", "known_error": "On metals of V to Ni other than oxides and halides in our tests, it told rightly whether a magnet has a net moment or is an antiferromagnet in 82 of 96, made strong magnets' net moments 14% too large on average, and gave moments to 13 of 22 that have no magnetic order. Its competing phases and elements may have used any of our builds. Put on one zero, their energies agreed within 0.13 meV per atom in nine of ten, but about one magnetic run in fifty ended in another state."}, "notes": ["The moments are spins alone, and a site's is that within a sphere whose radius is about 0.4 of its atom's shortest bond.", "r²SCAN puts the magnetic metals Cr, Fe and Co too low in energy beside many of their compounds, so one that has been made can seem unstable, most of all where that element is among its competing phases.", "Plain r²SCAN's moments in the antiferromagnetic metals that we tested were about right where the measured ones are large, but 1 to 2 μB too high where those are about 2 μB or less. Plain r²SCAN also gives moments, small or large, to many metals that have no magnetic order."], "caution": "Some of these results are doubtful; see the notes after them.", "structure": {"cell": {"a": 4.965, "c": 7.871}, "sites": [["Nb", "4f", "1/3", "2/3", 0.0659], ["Mn", "6h", 0.8306, 0.6612, 0.25], ["Co", "2a", 0, 0, 0]], "relaxed_in": "r²SCAN", "starting_structure": "a calculated one from the Alexandria database"}, "values": {"magnetic_order": "antiferromagnetic", "kind_of_order_is_decided_in_this_method": true, "net_moment_μB_per_formula_unit": 0.0, "site_moments_μB": {"Nb": [0.27, -0.27], "Mn": [2.75, -2.75], "Co": [1.56, -1.56]}, "list_of_orders": [{"order": "the ground state's order (spins opposed in none of the Co–Mn pairs at 2.43 Å, 1/3 of the Mn–Mn pairs at 2.50 Å and none at 4.16 Å)", "energy_meV_per_magnetic_atom": -26}, {"order": "parallel spins on Mn and Co with Nb opposed", "energy_meV_per_magnetic_atom": 0}, {"order": "spins opposed in 1/3 of the Co–Mn pairs at 2.43 Å, 1/3 of the Mn–Mn pairs at 2.50 Å and 2/3 at 4.16 Å (1.1 μB on Co)", "energy_meV_per_magnetic_atom": 6.5}]}, "ground_state": {"method": "r²SCAN", "program": "dft", "energy_above_hull_meV_per_atom": 40}, "notes_on_the_results": {"notes": ["By their coarse meshes of k-points, the list's energies can be several meV off.", "Spins are opposed in 2/3 of the Mn–Mn pairs at 2.44 Å and in none of the Co–Mn pairs at 2.45 Å.", "This is the lowest state found from 32 collinear starts. The list's distances and energies, per Mn or Co atom, are from rougher runs with fewer k-points, on the structure relaxed from parallel spins. With the two compared states relaxed and with the full k-points, this state lies 52 meV per Mn or Co atom below the state whose large Mn and Co spins are parallel. The list leaves out further states, from +19.5 up.", "In its magnetic order, a distortion strains the crystal by up to 1.3% and shifts atoms by up to 0.05 Å, which is averaged out in the structure that is given."]}}